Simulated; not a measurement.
{"formula": "Ca3HfPt4", "space_group": "P4/mmm", "property": "electric field gradients and quadrupole couplings", "method": {"name": "r²SCAN", "program": "dft", "known_error": "These runs use's own PAW data, which differ from the ground state's."}, "notes": ["The gradients are for atoms at rest. Vzz is the tensor's principal value of largest size. A coupling is the size of eQVzz/h, for the isotope's tabulated quadrupole moment Q (Stone, IAEA, INDC(NDS)-0833, 2021). A site's number counts its element's sites in the structure's order.", "Spin–orbit coupling is left out, which can move the gradients at and beside Hf and Pt. In our tests it moved some heavy elements' by next to nothing, and Bi's in Bi₂Se₃ by over half."], "caution": "Some of these results are doubtful; see the notes after them.", "values": {"sites": {"Ca1": {"Vzz_1e21_V_per_m2": -1.33, "asymmetry": 0.0, "isotope": "43Ca", "quadrupole_coupling_size_MHz": 1.31, "highest_NQR_line_MHz": 0.281}, "Ca2": {"Vzz_1e21_V_per_m2": -1.61, "asymmetry": 0.0, "isotope": "43Ca", "quadrupole_coupling_size_MHz": 1.59, "highest_NQR_line_MHz": 0.341}, "Hf": {"Vzz_1e21_V_per_m2": 11.3, "asymmetry": 0.0, "isotope": "177Hf", "quadrupole_coupling_size_MHz": 923, "highest_NQR_line_MHz": 198}, "Pt1": {"Vzz_1e21_V_per_m2": 11.4, "asymmetry": 0.0, "Vzz_axis": "along c"}, "Pt2": {"Vzz_1e21_V_per_m2": -10.9, "asymmetry": 0.0, "Vzz_axis": "along c (towards a neighbouring Pt)"}}}, "structure": {"cell": {"a": 3.374, "c": 14.306}, "sites": [["Ca", "1a", 0, 0, 0], ["Ca", "2g", 0, 0, 0.2495], ["Hf", "1b", 0, 0, 0.5], ["Pt", "2h", 0.5, 0.5, 0.1261], ["Pt", "2h", 0.5, 0.5, 0.3982]], "relaxed_in": "r²SCAN", "starting_structure": "a calculated one from the Alexandria database"}, "ground_state": {"method": "r²SCAN", "program": "dft", "energy_above_hull_meV_per_atom": 30, "magnetic_order": "none"}, "notes_on_the_results": {"notes": ["At Pt2, a coarser mesh of k-points changes the gradient by 7%.", "By Löwdin's projections in the DFT code, Pt1's d orbitals hold 9.22 electrons, and dxy + dx²−y² − (dxz + dyz)/2 − dz² is −0.01, with z along the axis of Vzz; Pt2's d orbitals hold 9.03 electrons, and dxy + dx²−y² − (dxz + dyz)/2 − dz² is −0.04, with z along the axis of Vzz. These counts move charge from anions to cations, so they compare only between sites with like neighbours, and to about 0.03 electron. A positive imbalance makes Vzz more positive, but uneven p orbitals, which aren't counted, often outweigh it.", "The gradient at Pt1 and Pt2 is what is left of large parts that cancel.", "At Ca1, Ca2 and Hf, a coarser mesh of k-points may change the gradient by up to a quarter, or by 0.04 × 10²¹ V/m² where it is small.", "We haven't compared a gradient at Pt1 and Pt2 with measurement, so the known error doesn't cover it."]}, "run_times": {"this_property": ["r²SCAN single point with electric field gradients (8 atoms, 2,312 k-points): 74 s on 4 vCPUs (Intel Xeon).", "r²SCAN single point with electric field gradients on a coarser k-mesh as a check (8 atoms, 1,176 k-points): 2.9 min on 4 vCPUs (Intel Xeon).", "r²SCAN single point (8 atoms, 576 k-points): 31 s on 4 vCPUs (AMD EPYC).", "Together these used 19 vCPU-minutes."]}}